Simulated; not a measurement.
{"formula": "Ca2Mg2Bi3", "space_group": "C2/m", "property": "electric field gradients and quadrupole couplings", "method": {"name": "r²SCAN+rVV10", "program": "dft", "known_error": "In our tests on 74 crystals, 83 quadrupole couplings of various elements lay typically 10% from the measured ones, and within 25% four times in five, though small ones can be far off."}, "notes": ["The gradients are for atoms at rest. Vzz is the tensor's principal value of largest size. A coupling is the size of eQVzz/h, for the isotope's tabulated quadrupole moment Q (Stone, IAEA, INDC(NDS)-0833, 2021, and for Bi arXiv:2503.19488). A site's number counts its element's sites in the structure's order. The gradients are calculated with harder PAW data than usual, which can change the gradients at elements other than Bi by about a tenth.", "Spin–orbit coupling is left out, which can move the gradients at and beside Bi. In our tests it moved some heavy elements' by next to nothing, and Bi's in Bi₂Se₃ by over half.", "The remaining notes are on the crystal's structure and ground state.", "The ground state's two gaps alone don't show whether spin–orbit coupling has inverted the bands.", "Without spin–orbit coupling, the gap in r²SCAN+rVV10 of a compound of Pb, Bi or Po can be far wider than the real one, as it is in PbTe and Bi₂Te₃.", "With spin–orbit coupling a gap in r²SCAN+rVV10 is usually too narrow, unless the bands are inverted, so it needn't be nearer the real one than the gap without."], "values": {"sites": {"Ca1": {"Vzz_1e21_V_per_m2": 1.4, "asymmetry": 0.23, "isotope": "43Ca", "quadrupole_coupling_size_MHz": 1.38, "highest_NQR_line_MHz": 0.295}, "Ca2": {"Vzz_1e21_V_per_m2": -0.42, "asymmetry": 0.4, "isotope": "43Ca", "quadrupole_coupling_size_MHz": 0.41, "highest_NQR_line_MHz": 0.086}, "Mg1": {"Vzz_1e21_V_per_m2": 0.49, "asymmetry": 0.12, "isotope": "25Mg", "quadrupole_coupling_size_MHz": 2.37, "highest_NQR_line_MHz": 0.71}, "Mg2": {"Vzz_1e21_V_per_m2": -0.189, "asymmetry": 0.24, "isotope": "25Mg", "quadrupole_coupling_size_MHz": 0.911, "highest_NQR_line_MHz": 0.27}, "Bi1": {"Vzz_1e21_V_per_m2": 12.4, "asymmetry": 0.43, "Vzz_axis": "at 68° to its shortest bond (to Mg)", "isotope": "209Bi", "quadrupole_coupling_size_MHz": 127, "highest_NQR_line_MHz": 20.8}, "Bi2": {"Vzz_1e21_V_per_m2": -13.6, "asymmetry": 0.06, "Vzz_axis": "at 80° to its shortest bond (to Mg)", "isotope": "209Bi", "quadrupole_coupling_size_MHz": 139, "highest_NQR_line_MHz": 23.1}, "Bi3": {"Vzz_1e21_V_per_m2": 96.5, "asymmetry": 0.21, "Vzz_axis": "towards a neighbouring Bi", "isotope": "209Bi", "quadrupole_coupling_size_MHz": 985, "highest_NQR_line_MHz": 164}}}, "structure": {"cell": {"a": 16.977, "b": 4.728, "c": 12.895, "beta": 125.4}, "sites": [["Ca", "4i", 0.1077, 0, 0.4586], ["Ca", "4i", 0.2351, 0, 0.828], ["Mg", "4i", 0.0829, 0, 0.1588], ["Mg", "4i", 0.4508, 0, 0.1824], ["Bi", "4i", 0.132, 0, 0.9779], ["Bi", "4i", 0.3408, 0, 0.6773], ["Bi", "4i", 0.4033, 0, 0.3702]], "relaxed_in": "r²SCAN+rVV10", "starting_structure": "a calculated one from the Alexandria database"}, "ground_state": {"method": "r²SCAN+rVV10", "program": "dft", "energy_above_hull_meV_per_atom": 25, "magnetic_order": "none"}, "notes_on_the_results": {"notes": ["By Löwdin's projections, Bi1's p orbital along the axis of Vzz holds 1.52 electrons, and the two across it 1.57 each on average; Bi2's p orbital along the axis of Vzz holds 1.54 electrons, and the two across it 1.50 each on average; Bi3's p orbital along the axis of Vzz holds 0.98 electrons, and the two across it 1.51 each on average. These counts move charge from anions to cations, so they compare only between sites with like neighbours, and to about 0.03 electron. In our tests such counts followed large changes of a gradient, but not always those of about 10%."]}, "run_times": {"this_property": ["r²SCAN+rVV10 single point with electric field gradients (14 atoms, 108 k-points, 800 eV cutoff): 37 s on 16 vCPUs (AMD EPYC).", "r²SCAN+rVV10 single point (14 atoms, 108 k-points): 20 s on 16 vCPUs (AMD EPYC).", "Together these used 15 vCPU-minutes."]}}